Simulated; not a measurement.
{"formula": "BaTa(PO4)2", "space_group": "C2/m", "property": "Bader charges", "method": {"name": "r²SCAN, with Bader's analysis of the density", "program": "our DFT code", "known_error": "In our tests on over 100 crystals, our DFT code's and VASP's mean charges of an element differed by 0.01 e in the median, and by about 0.3 e at most, in perchlorates, where our DFT code's match a calculation with all the electrons."}, "notes": ["Sites are numbered by element in the order of the structure's list, and are given only where an element's atoms differ by 0.05 e or more.", "A Bader charge is not an oxidation state: in a salt it's usually smaller, and in an alloy it also counts how the atoms share the space.", "Our own script averages the atoms' charges, and gives any maximum of the density on a bond between two like atoms of a non-metal or metalloid to those atoms.", "The values leave out spin–orbit coupling.", "The remaining notes are on the crystal's structure and ground state.", "The magnetic orders were compared without spin–orbit coupling, which is strong on Ta, and can change which is lowest.", "r²SCAN can choose the wrong magnetic order, or give one to a crystal that really has none."], "caution": "The crystal's structure or ground state is in some doubt; see the notes after the results.", "values": {"mean_charges_e": {"Ba": 1.72, "Ta": 2.72, "P": 3.89, "O": -1.53}, "charges_of_unlike_sites_e": {"O1": -1.48, "O2": -1.57, "O3": -1.53}, "mean_basin_volumes_Å3": {"Ba": 25.3, "Ta": 10.8, "P": 2.8, "O": 16.2}}, "structure": {"cell": {"a": 8.424, "b": 5.249, "c": 7.971, "beta": 95.15}, "sites": [["Ba", "2a", 0, 0, 0], ["Ta", "2c", 0, 0, 0.5], ["P", "4i", 0.3655, 0, 0.7171], ["O", "4i", 0.2272, 0, 0.5753], ["O", "4i", 0.311, 0, 0.8924], ["O", "8j", 0.035, 0.2579, 0.3076]], "relaxed_in": "r²SCAN", "starting_structure": "a calculated one from the Alexandria database"}, "ground_state": {"method": "r²SCAN", "program": "our DFT code", "energy_above_hull_meV_per_atom": 72, "magnetic_order": "antiferromagnetic"}, "notes_on_the_results": {"notes": ["The basins leave out 2% of the cell, where the density is under 0.001 electrons per bohr³.", "The remaining notes are on the crystal's structure and ground state.", "Without a U, the gap in r²SCAN of a compound with moments on an open d shell can be several times too narrow."]}, "run_times": {"this_property": ["Our DFT code, r²SCAN single point with Bader charges (24 atoms, 120 k-points, spin-polarised): 35 s on 16 vCPUs (AMD EPYC)."]}}